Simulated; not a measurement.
{"formula": "Ge7Si9", "space_group": "P1", "property": "band gap under pressure", "method": {"name": "r²SCAN, from cells of slightly less and more volume with the shape and atoms relaxed, at 0 K", "program": "dft", "known_error": "In our tests of r²SCAN on nine mostly stiff crystals without moments, the gap's dE/d ln V was on average 1.0 eV from the measured one and its dE/dP 7 meV per GPa, though a soft crystal's error per GPa can be many times that."}, "structure": {"cell": {"a": 7.827, "b": 7.83, "c": 11.069, "alpha": 89.99, "beta": 89.99, "gamma": 90}, "sites": [["Ge", "1a", 0, 0, 0], ["Ge", "1a", 0.0001, 0.004, 0.4937], ["Ge", "1a", 0.0028, 0.5059, 0.4951], ["Ge", "1a", 0.2485, 1, 0.6246], ["Ge", "1a", 0.2507, 0.2586, 0.7467], ["Ge", "1a", 0.4951, 0.2587, 0.3729], ["Ge", "1a", 0.4982, 0.7546, 0.8748], ["Ge", "1a", 0.4992, 0.0001, 0.4965], ["Ge", "1a", 0.502, 0.2548, 0.8774], ["Ge", "1a", 0.7468, 0.5058, 0.6237], ["Ge", "1a", 0.7507, 0.0039, 0.6263], ["Ge", "1a", 0.7504, 0.5097, 0.1217], ["Ge", "1a", 0.7522, 0.2531, 0.2472], ["Ge", "1a", 0.9972, 0.2586, 0.8746], ["Si", "1a", 0.0008, 0.751, 0.8724], ["Si", "1a", 0.0026, 0.5092, 0.9985], ["Si", "1a", 0.0035, 0.2551, 0.3702], ["Si", "1a", 0.2469, 0.2556, 0.2448], ["Si", "1a", 0.247, 0.751, 0.7492], ["Si", "1a", 0.2487, 0.5059, 0.1231], ["Si", "1a", 0.2503, 0.754, 0.2471], ["Si", "1a", 0.2521, 0.5096, 0.622], ["Si", "1a", 0.2521, 0.0039, 0.1254], ["Si", "1a", 0.4966, 0.5058, 0.0009], ["Si", "1a", 0.4966, 0.5096, 0.4977], ["Si", "1a", 0.499, 0.0035, 0.0024], ["Si", "1a", 0.499, 0.7513, 0.3705], ["Si", "1a", 0.7468, 0.0003, 0.1243], ["Si", "1a", 0.7486, 0.2559, 0.7493], ["Si", "1a", 0.7486, 0.7565, 0.2494], ["Si", "1a", 0.7522, 0.7536, 0.7515], ["Si", "1a", 0.9999, 0.7548, 0.3681]], "relaxed_in": "r²SCAN", "starting_structure": "a calculated one from the Open Quantum Materials Database"}, "values": {"gap_slope_with_pressure_meV_per_GPa": -16.3, "gap_slope_with_log_volume_eV": 1.4, "least_direct_gap_slope_with_log_volume_eV": 1.53, "hydrostatic_bulk_modulus_GPa": 86.1}, "ground_state": {"method": "r²SCAN", "program": "dft", "energy_above_hull_meV_per_atom": 9, "band_gap_eV": 0.69, "magnetic_order": "none"}, "notes_on_the_results": {"notes": ["With 2% less and more volume (steps of 0.02 in ln V), and the shape and atoms relaxed, the pressure changes by +1.80 and −1.64 GPa, which is a bulk modulus of 86.1 GPa. Each 1% of volume changes a by 0.34%, b by 0.34% and c by 0.33%, and the angles too.", "The r²SCAN gap changes by −29 meV when squeezed and by +27 meV when stretched, so dE/d ln V is 1.40 eV and dE/dP is −16.3 meV per GPa.", "The least direct gap changes by −32 meV when squeezed and by +29 meV when stretched, so its dE/d ln V is 1.53 eV and its dE/dP is −17.8 meV per GPa.", "The remaining notes are on the crystal's structure and ground state.", "At its size, the gap in r²SCAN is typically 20 to 40% too narrow, by our tests, and can be under half the real one."]}, "run_times": {"this_property": ["r²SCAN relaxation in a fixed cell, 9 runs (32 atoms, 64 k-points): from 36 s (1 step) to 4.7 min (5 steps) on 16 vCPUs, summing to 18 min.", "r²SCAN single point with band energies, 3 runs (32 atoms, 36 k-points, bands at 67 k-points): 47 s to 2.1 min each on 16 vCPUs (Intel Xeon), summing to 4.3 min.", "Together these used 6.1 vCPU-hours."]}}